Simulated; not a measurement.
{"material": "amorphous SiO₂/largely crystalline HfO₂ with an oxide layer of 75% Sn and 25% Lu", "family": "dipole layers between amorphous silica and largely crystalline hafnia", "design": {"dopant": "Lu", "codopant": "Sn", "share": 75}, "added_cations_1e14_per_cm2": {"Lu": 1.81, "Sn": 5.44}, "method": "Learned potentials made this structure. NEP89 quenched the two films, and PET-MAD relaxed them, and then, with every mass set to 25 u, melted the middle of the stack at 5000 K, held it at 3200 K for 4.5 ps, cooled it to 1400 K in 9 ps and then to 100 K, and relaxed it. r²SCAN in our DFT code at 500 eV (PAW, Γ point, dipole correction) then relaxed it for up to 12 steps, towards 0.12 eV/Å. Atoms tagged 0 stayed where the potentials put them, and those tagged 2 moved as one body. The undoped stacks' and crystalline oxides' values were calculated beforehand in our DFT code, with the same PAW files. A threshold shift is the vacuum step of a blank, which is the same stack with a layer of HfO₂, less this stack's.", "check_against_measurements": {"summary": "This method missed its check against measured shifts twice. At first, against the stack with no layer, only three of La, Al, Y, Mg and Sc had the right sign, where four were asked. The blank was brought in after that, and Ti, Ta, Sr and three lanthanides were tried, the last with Y standing in for them in the melt. Differences between layers were then 0.32 V off (root mean square), where 0.25 was allowed and predicting no change gives 0.44. Against the blank, ten of the 11 shifts were too negative, and two of the three measured as positive weren't reproduced. The most negative shift was about twice the largest reported for it, and for the four new elements with negative measured shifts, differences were no better than predicting none. So the check supports a large change's direction, and not its size. Most measured doses are unknown, and two values are inferred from abstracts. The other elements, and the gap, thickness and energy, are unchecked.", "properties": {"threshold shift": {"bar": "missed, with differences between layers 0.32 V off, where 0.25 was allowed and predicting no change gives 0.44, and two of three measured positive shifts not reproduced", "least_change_taken_as_resolved": "0.75 V"}}}, "limits": "There is no silicon channel, gate metal or fixed charge, and the layer was put at the interface by hand. The potentials have no explicit long-range electrostatics. PET-MAD's energies favour large dipoles more than r²SCAN's do, so it probably exaggerates differences between layers. The slab's free faces can set its gap. The melt's height is fixed by an assumed volume for each oxide, which the added thickness mostly repeats.", "zero_of_the_shifts": "The blank only adds HfO₂ to HfO₂, which should shift nothing, yet its vacuum step lies 0.26 ± 0.05 V from that of the stack with no layer, for an unknown cause. So the zero of these shifts is unsure by about that much, and those from the blank were mostly more negative than the measured ones. This layer's mean shift is negative from the blank and positive from the stack with no layer, so the calculation doesn't show which way it moves a threshold.", "cells": 122, "threshold_shift_V": {"mean": -0.09, "standard_error": 0.071}, "added_thickness_angstrom": {"mean": 2.695, "standard_error": 0.022}, "slab_gap_r2SCAN_plus_HSE06_opening_eV": {"mean": 3.706, "standard_error": 0.064}, "energy_per_cation_from_crystalline_oxide_eV": {"mean": 0.628, "standard_error": 0.032}, "single_cells_shifts_V": [1.39, -0.39, 0.3, -0.76, -0.86, 0.99, -1.94, 0.14, 0.72, -0.24, 0.1, -1.81, -0.17, 0.88, 0.4, 0.14, -0.22, 0.9, -0.9, 0.26, -0.96, 0.23, 1.3, -1.08, -2.52, 0.23, 1.01, -0.6, -0.29, 0.11, -0.06, 0.02, -1.22, 0.84, -0.27, -1.07, 0.31, -0.73, -1.04, -0.71, 0.37, 0.74, -0.35, 0.23, -1.39, -0.82, -0.12, -0.31, -0.83, -0.24, -0.9, 0.77, 1.32, -0.62, -0.4, -0.36, -0.78, 1.13, -0.09, 1.0, -0.01, 0.23, -0.65, 1.0, -0.5, -0.11, 0.42, 0.53, -1.77, -2.39, -0.96, -0.35, -0.95, -0.35, 0.39, -0.17, 0.03, -0.95, -0.46, 0.43, 0.52, -0.15, 0.69, 0.2, 0.08, -0.29, 0.53, 0.98, -0.35, 0.44, 0.41, 0.31, 0.23, 0.65, 0.47, -0.04, 0.9, -0.93, 1.08, 0.47, 0.02, 0.17, 0.52, -0.29, -0.44, 0.27, 0.29, -0.59, -0.18, 0.32, -0.25, -1.19, -2.11, 0.38, -0.48, 1.64, 0.18, 0.55, 0.04, 0.53, -0.57, -0.15], "report": "Means over 122 cells, each ± its standard error. Learned potentials melted, quenched and relaxed them, and r²SCAN relaxed their middles further.\nLeft out: 6 because the gap was under 0.2 eV.\nThreshold shift from the blank: −0.09 ± 0.07 V. Single cells scatter by 0.78 V, with quartiles of −0.55, −0.02 and +0.42 V.\nThat is a dipole of −0.03 ± 0.03 D for each added cation, counted positive where the hafnia's side is positive.\nFrom the stack with no layer, the shift would be +0.16 ± 0.08 V. The check against measurements didn't settle which zero is better. The two zeros give opposite signs here.\nFormal ionic charges on the same atoms, with no electronic screening, would give −0.72 ± 0.36 V from the blank.\nIn 4 of the cells, HSE06 at fixed atoms moves the shift by −0.02 ± 0.01 V. That isn't included.\nNo measured shift was compared for Lu.\nNo measured shift was compared for Sn.\nLu: effective coordination number 5.2, with Lu–O bonds of 2.21 Å. Of its oxygens, 40% also bind Si and 56% Hf. Its depths have a standard deviation of 1.8 Å.\nSn: effective coordination number 4.9, with Sn–O bonds of 2.03 Å. Of its oxygens, 37% also bind Si and 55% Hf. Its depths have a standard deviation of 2.0 Å.\nAgainst the stack with no layer, Si–O–Si bridges change by −2.7 ± 0.2 a cell, and oxygens on just one Si by +5.6 ± 0.4. Against the blank, whose HfO₂ itself opens about two bridges, they change by −0.7 ± 0.2 and +1.5 ± 0.4.\nCells with an O–O bond: 2.\nThickness added to the stack with no layer: +2.70 ± 0.02 Å. The melt was held 2.72 Å taller, by an assumed 37.5 Å³ for each added cation with its oxygen, so this thickness mostly repeats an input.\nGap of the whole slab: 3.71 ± 0.06 eV, against 5.09 in the blank. It is r²SCAN's mean of 2.61 eV, plus the 1.10 eV that HSE06 adds in 4 of the cells.\nIn r²SCAN the highest filled state lies 93% on O, with 25% in the two unmelted outer layers. In r²SCAN the lowest empty state lies 58% on O, 34% on Sn, with 2% in the two unmelted outer layers. A state's shares are as our DFT code divides it among the atoms, and another division would give other shares.\nEnergy to take in a cation from Lu₂O₃ (space group 206, relaxed in r²SCAN in VASP) and SnO₂ (space group 136, relaxed in r²SCAN in VASP): +0.63 ± 0.03 eV. It includes what the fast quench leaves in the glass.\nr²SCAN's root mean square force on the melted atoms was 0.22 eV/Å before it relaxed them. The largest force left in a cell has a median of 0.11 eV/Å, and is at most 2.98.", "run_times": ["melt and quench of 2 cells with the learned potential PET-MAD, 64 runs (167 atoms): 2,305 to 6,877 s each on 4 vCPUs (AMD EPYC, Intel Xeon).", "r²SCAN relaxation in our DFT code, 128 runs (167 atoms): 154 to 1,148 s each on 16 vCPUs (AMD EPYC, Intel Xeon).", "HSE06 single point in our DFT code, 4 runs (167 atoms): 559 to 958 s each on 16 vCPUs (AMD EPYC, Intel Xeon)."]}